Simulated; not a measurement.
{"formula": "La2Pt3Ge", "space_group": "Fmmm", "property": "optical response and colour of a metal", "method": {"name": "r²SCAN", "program": "dft", "known_error": "In our tests on 21 metals, its reflectance near 633 nm missed the measured one by 4 percentage points in the median, but by 19 to 28 in copper, TiN and AuAl₂, and in an earlier test by 38 in VN."}, "notes": ["The spectrum is that of independent particles, without local fields or spin–orbit coupling. The free electrons' damping isn't calculated, but taken as 0.1 eV. The transitions between bands are smeared by 0.1 eV, and their lifetimes, which would smooth peaks and dips, are left out.", "A reflectance is a flat surface's at normal incidence, and the colour is that of its mirror reflection in daylight. They and ε are means over polarisations. The film is free-standing and has that mean ε, and the sunlight is AM1.5G. The sphere is far smaller than the wavelength, and a value for a range is a mean over photon energy. The dip is the lowest clear local minimum from 390 to 750 nm, and its place is only rough.", "r²SCAN misplaces the f levels of La, so the transitions from or to them are unreliable.", "The lowest plasmon is taken as the first energy at which ε₁ rises through zero with an ε₂ under 2, or under 5 if that zero is sharp. The strongest peak of energy loss can lie far higher. Over 8 eV ε₁ often grazes zero, so the plasmon can be many eV wide, and another zero could have counted. Its energy hasn't been tested against measurement."], "structure": {"cell": {"a": 8.141, "b": 8.791, "c": 15.346}, "sites": [["La", "8f", 0.25, 0.25, 0.25], ["La", "8g", 0.2428, 0, 0], ["Pt", "8i", 0, 0, 0.1734], ["Pt", "16m", 0, 0.242, 0.4141], ["Ge", "8i", 0, 0, 0.3346]], "relaxed_in": "r²SCAN", "starting_structure": "a calculated one from the Alexandria database"}, "values": {"unscreened_plasma_energy_of_free_electrons_eV": 2.17, "least_unscreened_plasma_energy_over_polarisations_eV": 1.86, "polarisation_of_plasmon_and_onset": "along c", "lowest_plasmon_eV": 11.75, "interband_onset_eV": null, "reflectance_percent": {"450 nm": 44, "550 nm": 42, "633 nm": 52, "650 nm": 54}, "permittivity_at_633_nm": {"ε1": -4.2, "ε2": 15}, "dip_in_reflectance": {"wavelength_nm": 540, "reflectance_percent": 41}, "interband_ε2": {"0.5 eV": 60, "0.75 eV": 64, "1 eV": 51, "1.25 eV": 32, "1.5 eV": 23, "2 eV": 14, "3 eV": 15, "5 eV": 8.5}, "plasmonic_quality_−ε1/ε2_at_633_nm": 0.29, "colour_CIELAB": {"L*": 73, "a*": 7, "b*": 0, "C*": 7}, "sunlight_absorbed_by_an_opaque_piece_percent": 44, "daylight_through_a_10_nm_film_percent": 36, "width_of_hyperbolic_range_eV": 0.0, "absorption_of_a_small_sphere_in_water_um2_per_um3": {"400 to 700 nm": 16, "700 to 1350 nm": 5.6}, "mean_interband_ε2_from_800_to_2500_nm": 46}, "ground_state": {"method": "r²SCAN", "program": "dft", "energy_above_hull_meV_per_atom": 33, "magnetic_order": "none"}, "notes_on_the_results": {"notes": ["The free electrons' plasma energy is 2.17 eV (1.9 along a, 2.1 along b and 2.5 along c). The plasmon is given for light polarised along c, where the crystal conducts best. That polarisation's ε₁ first rises through zero at 0.39 eV, but with an ε₂ of 82 that is too damped to count as a plasmon. The lowest zero that is sharp, or has little loss, is the plasmon at 11.75 eV.", "Up to 8 eV, the mean ε₂ of the transitions between bands has a local peak of 15 at 3.0 eV. For light polarised along c, the ε₂ of the transitions between bands is already over 1 at 0.3 eV, the lowest energy that is looked at, so no onset is given. A clear window, in which it stays under 1 just above the plasmon, is looked for only where the plasmon lies under 5 eV.", "At 633 nm, by axis, ε is 0.84 + 8.0i along a, −5.9 + 16i along b and −7.5 + 19i along c. Depending on the polarisation, it reflects 36% along a, 59% along b and 62% along c, a contrast of 25 points by the unrounded values.", "The absorption of a small sphere of it in water has no strong, clear peak between 0.5 and 5 eV, but rises to 60 μm² per μm³ by 5 eV. The sphere's plasmon needs ε₁ near −3.5 and a small ε₂.", "From 2.93 eV to 4.57 eV, ε₁ is negative for one polarisation and positive for another, and that is the widest of several such stretches. But to count as hyperbolic it has to be larger in size than ε₂ in both, and no such range is 0.05 eV wide. Within that stretch it comes nearest at 3.40 eV, where ε is 3.1 + 11i along a, −5.1 + 11i along b and −3.6 + 12i along c."]}, "run_times": {"this_property": ["r²SCAN single point with independent-particle optics (12 atoms, 243 k-points, 247 bands, k·p interpolation between the k-points): 5.0 min on 4 vCPUs (Intel Xeon)."]}}